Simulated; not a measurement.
{"formula": "Ba2BePuS5", "space_group": "Cmc2_1", "property": "effective masses", "method": {"name": "r²SCAN+rVV10 without spin–orbit coupling or phonons, as the bare bands' conductivity masses, averaged over each edge's carriers at 300 K", "program": "The DFT code and BoltzTraP2 26.3.1", "known_error": "We have no test on magnets or on bands as narrow as its electrons', whose masses depend strongly on the functional, and whose real carriers often hop as small polarons."}, "notes": ["A carrier's mass is the harmonic mean over directions.", "The distance to the next band is the least at one k-point, among the states within 0.1 eV of the edge.", "A density-of-states mass is that of one band with both spins which would hold as many carriers.", "The moments are held in their order, which a real crystal may have lost at 300 K. Another order, even of nearly the same energy, can halve or double a heavy mass.", "In reality an actinide's 5f bands are much changed by spin–orbit coupling and by correlation, which are left out, so the figures for any edge that is made of them are only a rough guide.", "Coordinates of k are in the reciprocal axes of the conventional cell.", "The remaining notes are on the crystal's structure and ground state.", "A partly filled 5f shell has several states in r²SCAN, and a calculation can end in one that is up to 0.1 eV per atom above the lowest, with another gap and another ranking of the magnetic orders.", "r²SCAN puts the filled 5f levels of plutonium too high and the empty ones too low, so the real gap may be much wider than r²SCAN's.", "With spin–orbit coupling a gap in r²SCAN+rVV10 is usually too narrow, so it needn't be nearer the real one than the gap without.", "r²SCAN+rVV10 can choose the wrong magnetic order, or give one to a crystal that really has none."], "caution": "Some of these results are doubtful; see the notes after them.", "values": {"electron_mass_mₑ": 8.4, "electron_masses_by_direction_mₑ": {"along a": 3.5, "along b": 24, "along c": 31}, "electron_density_of_states_mass_mₑ": 6.9, "effective_density_of_conduction_states_at_300_K_per_cm3": 4.6e+20, "conduction_bottom_at": "near k = (0.5, 0, 0)", "distance_to_the_next_conduction_band_of_its_spin_eV": 0.0, "distance_to_the_conduction_bottom_of_the_other_spin_eV": 1.35, "hole_mass_mₑ": 2.5, "hole_masses_by_direction_mₑ": {"along b": 1.1, "along a": 6.1, "along c": 6.4}, "hole_density_of_states_mass_mₑ": 2.2, "effective_density_of_valence_states_at_300_K_per_cm3": 8e+19, "valence_top_at": "Γ", "distance_to_the_next_valence_band_of_its_spin_eV": 0.0, "distance_to_the_valence_top_of_the_other_spin_eV": 0.37}, "structure": {"cell": {"a": 4.079, "b": 17.334, "c": 12.863}, "sites": [["Ba", "4a", 0, 0.1151, 0], ["Ba", "4a", 0, 0.1237, 0.3542], ["Be", "4a", 0, 0.4408, 0.2754], ["Pu", "4a", 0, 0.1906, 0.6647], ["S", "4a", 0, 0.0383, 0.6893], ["S", "4a", 0, 0.3024, 0.0266], ["S", "4a", 0, 0.318, 0.3072], ["S", "4a", 0, 0.3406, 0.6755], ["S", "4a", 0, 0.4998, 0.4109]], "relaxed_in": "r²SCAN+rVV10", "starting_structure": "a calculated one from the Alexandria database"}, "ground_state": {"method": "r²SCAN+rVV10", "program": "dft", "energy_above_hull_meV_per_atom": 45, "magnetic_order": "ferromagnetic", "kind_of_order_is_decided_in_this_method": false}, "notes_on_the_results": {"notes": ["HSE06 puts the conduction bottom at zone-boundary point k = (0.5, 0.5, 0), so the electrons' masses may differ from these.", "The gap of these bands, 0.70 eV, is well under HSE06's, 1.64, so their edges may be other states than the real ones, or have other shapes.", "The remaining notes are on the crystal's structure and ground state.", "The ground state's moments on plutonium are the spins alone, without the orbital moments that spin–orbit coupling brings. The real moments on plutonium, and their order, may be quite different, or they may vanish.", "The magnetic order is undecided, since the lowest states are too close to rank with confidence.", "The gap depends on the order: in r²SCAN+rVV10 and on the same k-points, another state, with opposed spins and no net moment, has a gap that is 0.07 eV wider."]}, "run_times": {"this_property": ["r²SCAN+rVV10 single point with band energies, 6 runs (18 atoms, 120 k-points, spin-polarised): from 2.1 min (bands at 1 k-point) to 6.9 min (bands at 320 k-points) on 16 vCPUs (Intel Xeon), summing to 26 min.", "BoltzTraP2, band interpolation and Boltzmann transport (18 atoms, 16 bands, 419 irreducible k-points): 7 s on 4 vCPUs (Intel Xeon).", "Together these used 7.0 vCPU-hours."]}}